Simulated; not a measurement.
{"subject": "Segregation of P in place of Ni to the coincidence interface of Si-terminated NiSi2(111) with Ta-terminated WC-type TaN(0001)", "series": ["Guests in place of Ni at the coincidence interface of Si-terminated NiSi2(111) with Ta-terminated WC-type TaN(0001), in which the guest changes", "P in place of Ni at the interfaces of NiSi2 (fluorite), in which the other material or the faces that meet changes"], "method": "Plane-wave PAW r²SCAN, at a cutoff of 510 eV, with no spin–orbit coupling, zero-point energy or entropy. The periodic cell has 189 sites and one guest for every 0.88 nm² of the interface, 10.1 Å from its images. Its size is fixed, and its second interface, whose atoms are held, is 16.1 Å away across the NiSi2. The learned potential PET-MAD proposed forms at the interface from 30 starts. r²SCAN relaxed 3 of those forms, mostly the likeliest to be lowest. The perfect crystal, in a cell of 96 sites, was searched likewise. Throughout, the perfect crystal included, the guest replaces one Ni atom. It may prefer another sort of site, which isn't compared here. A guest beside a vacancy wasn't tried, and a large one may lie lower there. Nor was it tried on the sites of the TaN or inside that, where it may lie lower. Relaxations ran to 0.015 eV/Å, looser than the program's default, on 4 k-points with a Gaussian smearing of 0.25 eV. Each energy is a single point on 24 k-points, at a smearing of 0.15 eV, with a search for lower electronic states, extrapolated to no smearing. In those the program solves a few k-points and interpolates to the rest, which isn't its default, and the search's trials take a coarser mesh. The other cells' meshes are about as dense. The other methods are such single points on r²SCAN's lowest structures, scaled to their own volume of NiSi2: PBEsol (480 eV, lengths × 1.0007) and RPBE (480 eV, lengths × 1.0174). Neighbours are an element's atoms up to 1.25 times as far as its nearest. A segregation energy is a form's energy less that of the guest's lowest form in the perfect crystal, so a negative one means that the interface binds it. Whether the guest would dissolve or precipitate isn't tested.", "known_errors": "In our tests on 6 cases at interfaces, twice the area moved the lowest segregation energy by 0.04 eV on average (8% of the mean size, and at most 0.11 eV), and the change in the work of separation by 0.07 eV on average (8% of the mean size, and at most 0.18 eV). Harder searches on other potentials found a form over 0.05 eV lower, in the bulk or at the interface, in none of 20 random cases, and on the faces in 4 of 20. None of those tests had a compound wire or SiO2. ", "lab_check": "Too few measurements could be compared to pass or fail our segregation energies at interfaces. Against the only one, a loosely measured enthalpy at Al's interface with Al₂O₃, r²SCAN bound the guest too weakly, by 57% of the measured size.", "clean_interface": {"method": "r²SCAN", "surface_cells_of_wire_and_partner": [7, 12], "angle_between_their_shortest_lattice_vectors_deg": 10.9, "wire_strain_percent": 0, "partner_principal_strains_percent": [-1.0, -1.0], "wire_thickness_A": 16.1, "partner_thickness_A": 10.9, "wire_atoms_in_a_full_layer": 21, "wire_atoms_added_at_the_interface": 0, "wires_outer_layers": [{"atoms": 21, "spacing_from_the_partners_first_layer_A": 2.84}], "pairs_across_the_interface": {"Ni-N": {"shortest_A": 4.12}, "Ni-Ta": {"shortest_A": 3.01, "within_3.53_A": {"pairs_per_nm2": 13.7, "mean_A": 3.1}}, "Si-N": {"shortest_A": 3.57}, "Si-Ta": {"shortest_A": 2.47, "within_3.37_A": {"pairs_per_nm2": 30.7, "mean_A": 2.84}}}, "a_layer_of_the_wire": "It has 3 planes, over which its values are means. The outermost plane is 2.12 Å from the partner's first layer.", "work_of_separation_J_m2": 3.55, "work_of_adhesion_against_a_perfect_face_J_m2": 3.55, "work_of_parting_one_layer_within_the_wire_J_m2": 2.13, "found_by": "learned potentials' searches over translations and the number of the wire's formula units, with the lowest forms relaxed in r²SCAN. The orientation and termination were chosen, and the interface was kept sharp."}, "in_the_perfect_crystal": [{"form": "in place of Ni", "r²SCAN": {"site_without_the_guest": {"neighbours": "8 Si at a mean 2.33 Å", "Voronoi_volume_A3": 11.0}, "guest_to_neighbours_A": {"Si": [2.44, 2.44, 2.44, 2.44, 2.44, 2.44, 2.44, 2.44]}, "guest_Voronoi_volume_A3": 12.5, "largest_move_of_the_host_A": 0.11, "guest_Bader_charge_e": -1.25}}], "at_the_interface": [{"form": "in place of Ni, 0.7 Å from the plane (the roomiest site)", "such_places_per_nm2": 3.41, "r²SCAN": {"site_without_the_guest": {"neighbours": "7 Si at a mean 2.39 Å and 3 Ta at a mean 3.32 Å", "Voronoi_volume_A3": 13.1}, "guest_off_that_site_A": 1.38, "guest_to_neighbours_A": {"Si": [2.26, 2.42, 2.61], "Ta": [2.45, 2.47, 2.49], "Ni": [3.09, 3.25]}, "guest_Voronoi_volume_A3": 14.9, "largest_move_of_the_host_A": 0.54, "guest_Bader_charge_e": -1.34, "segregation_energy_eV": -1.58}}, {"form": "in place of Ni, 0.8 Å from the plane", "such_places_per_nm2": 1.14, "r²SCAN": {"site_without_the_guest": {"neighbours": "7 Si at a mean 2.37 Å and 3 Ta at a mean 3.11 Å", "Voronoi_volume_A3": 12.4}, "guest_off_that_site_A": 0.83, "guest_to_neighbours_A": {"Si": [2.34, 2.34, 2.35], "Ta": [2.55, 2.55, 2.55]}, "guest_Voronoi_volume_A3": 13.9, "largest_move_of_the_host_A": 0.21, "guest_Bader_charge_e": -1.66, "segregation_energy_eV": -1.22}}, {"form": "in place of Ni, 2.1 Å from the plane (the tightest site)", "such_places_per_nm2": 3.41, "r²SCAN": {"site_without_the_guest": {"neighbours": "7 Si at a mean 2.28 Å", "Voronoi_volume_A3": 11.1}, "guest_to_neighbours_A": {"Si": [2.31, 2.34, 2.35, 2.36, 2.45, 2.5, 2.64], "Ta": [3.02]}, "guest_Voronoi_volume_A3": 13.2, "largest_move_of_the_host_A": 0.3, "guest_Bader_charge_e": -1.58}}], "lowest_form": {"segregation_energy_eV": {"r²SCAN": -1.58, "PBEsol": -1.46, "RPBE": -1.43}, "agreement": "The methods agree on the sign. In r²SCAN, PBEsol and RPBE the interface binds the guest. They span 0.15 eV, or 9% of the largest."}, "structure": {"about": "The lowest form at the interface, relaxed in r²SCAN, in Å, from the guest outwards. The interface is normal to z.", "cell": [[9.52, 3.298, 0.0], [-7.616, 6.596, 0.0], [0.0, 0.0, 26.968]], "atoms": "P 0.00 0.00 0.00; Si -0.03 -1.12 -1.96; Si -2.40 0.13 -0.26; Ta 1.51 0.57 1.84; Ta -1.27 1.13 1.80; Ta -0.37 -1.71 1.78; Si 2.57 -0.39 -0.20; Si 1.97 2.28 -0.35; Ni -2.02 -2.11 -0.99; Si 0.08 -3.11 -0.41; Ni 1.98 -2.16 -1.41; N -0.03 -0.03 3.25; Si -0.34 3.36 -0.49; Si -1.86 2.21 -2.12; Si -0.06 1.17 -3.46; Ta 2.50 -2.25 1.68; Ta 0.67 3.32 1.80; Ta -3.21 -1.21 1.79; Ni 3.87 1.18 -1.12; Ni -3.84 1.26 -1.47; N -2.86 0.50 3.20; N 2.81 -0.60 3.23; N -0.97 2.76 3.21; N 0.93 -2.79 3.20; N 1.90 2.18 3.27; N -1.94 -2.24 3.25; Ni -0.10 -1.08 -4.28; Si -3.87 -1.02 -2.00; Si -1.99 -2.14 -3.41; Si 3.82 -1.02 -2.18; Si 1.88 -2.14 -3.65; Ta -4.10 1.57 1.62; Ta 4.38 -0.02 1.80; Ta -2.20 -3.85 1.74; Ta 3.52 2.67 1.83; Ta 1.57 0.52 4.67; Ta -1.29 1.08 4.66; Ta -0.34 -1.68 4.67; Si 3.79 -3.25 -0.48; Si 3.70 1.21 -3.45; Ni 1.82 2.24 -4.35; Ni -1.96 2.26 -4.46; Si 1.81 0.07 -5.10; Si -1.94 0.06 -5.11; Si -3.88 1.18 -3.69; Si -5.61 0.45 -0.39; Si 5.67 -0.11 -0.41; Ta 2.52 -2.24 4.63; Ta 0.62 3.28 4.66; Ta -3.19 -1.13 4.67; Ni -3.84 -1.06 -4.33; Ni 3.74 -1.00 -4.43; N -3.82 3.27 3.12; N 0.95 4.94 3.24; N 4.76 1.61 3.27; Si -0.08 -3.27 -5.09; N -0.03 -0.03 6.10; Si -0.03 3.37 -5.11; Ni 5.61 -2.17 -1.45; Ta 5.42 -2.72 1.62; Ta -2.24 3.83 4.62; Ta -4.13 1.63 4.62; Ta 4.42 -0.04 4.66; Ta 3.48 2.72 4.67; Si -5.80 2.28 -2.09; N -5.69 1.06 3.20; N 5.71 -1.12 3.18; Si -0.07 -1.08 -6.63; N 1.89 2.18 6.08; N -0.98 2.73 6.09; N 2.84 -0.59 6.09; N 0.94 -2.77 6.10; N -2.88 0.53 6.10; N -1.92 -2.23 6.12; Si 5.64 -2.17 -3.68; Si 3.72 -3.24 -5.11; Si 1.85 2.23 -6.65; Si -1.93 2.25 -6.71; Ta -6.98 2.13 1.75; Si 5.65 0.07 -5.11; Ni -5.83 2.23 -4.39; Ni 1.80 0.03 -7.45; Ni -1.94 0.05 -7.44; Ta 1.56 0.52 7.51; Si -5.80 0.02 -5.09; Ta -1.30 1.08 7.54; Si 3.73 -1.04 -6.70; Si -3.84 -1.08 -6.65; Ta -0.34 -1.67 7.58; Si 7.56 -1.00 -1.92; Ni -7.71 1.28 -1.04; N -3.82 3.27 6.08; N 0.94 4.94 6.10; N 4.75 1.62 6.10; Ni -0.04 -3.28 -7.43; Ni -0.03 3.38 -7.45; Ta 0.61 3.29 7.51; Ta 2.52 -2.23 7.56; Ta -3.19 -1.13 7.58; Si -0.05 1.17 -8.24; N -5.71 1.09 6.09; N 5.70 -1.13 6.10; Si -7.71 1.09 -3.41; Si -1.95 -2.17 -8.12; Ta 7.28 -0.58 4.66; Ta -6.99 2.17 4.65; Si 1.86 -2.18 -8.20; Ta 3.48 2.73 7.51; Ni 7.55 -1.01 -4.29; Ta 4.43 -0.04 7.55; Ta -2.24 3.83 7.55; Ta -4.14 1.63 7.55; Ni 3.74 -3.26 -7.40; N -0.05 0.00 8.96; Si -5.78 2.20 -6.67; Si 3.73 1.11 -8.24; Si -3.86 1.14 -8.20; N 1.88 2.18 8.85; Ni 5.64 0.02 -7.45; Ni -5.74 -0.01 -7.44; N 2.82 -0.58 8.95; N -0.98 2.75 8.95; N 0.93 -2.75 9.00; N -2.89 0.52 9.00; N -1.92 -2.22 9.06; Si -1.93 0.04 -9.75; Si 1.84 0.01 -9.78; Si 7.56 -1.04 -6.62; Si 5.65 -2.18 -8.20; N 4.74 1.60 8.96; Si -0.01 -3.31 -9.75; Si -0.02 3.33 -9.78; N -3.83 3.28 9.03; Ta 1.54 0.60 10.32; Ta -6.99 2.19 7.54; Ta 7.28 -0.57 7.58; Ta -1.35 1.11 10.42; Ni -0.03 1.16 -10.59; Ta -0.34 -1.58 10.54; N -5.71 1.08 8.95; N 5.71 -1.13 9.00; Ni -1.94 -2.19 -10.37; Ta 0.68 3.27 10.32; Ni 1.90 -2.21 -10.52; Si 3.77 -3.29 -9.72; Ta 2.53 -2.16 10.50; Ta -3.27 -1.17 10.54; Ta 3.43 2.68 10.32; Si -0.05 -1.11 -11.19; Ni -3.84 1.14 -10.52; Ni 3.73 1.08 -10.58; Si 5.65 0.00 -9.76; Si -7.63 1.11 -8.24; Ta 4.43 -0.08 10.42; Ta 0.67 -4.38 10.42; Si -5.74 -0.01 -9.77; Ta -2.20 3.79 10.50; Ta -4.20 1.61 10.50; Si -1.94 2.20 -11.38; Si -3.82 -1.10 -11.19; Si 1.87 2.20 -11.52; Si 3.77 -1.10 -11.38; Ni 5.64 -2.22 -10.52; N -8.56 1.65 8.96; Si -1.87 -0.19 12.58; Si 1.83 -0.22 12.61; Ta 7.36 -0.61 10.54; Si -5.74 2.20 -11.38; Si -0.20 -3.28 12.58; Si -1.92 -2.22 -12.67; Si -0.01 1.10 -12.97; Si -0.17 3.42 12.61; Ni -7.61 1.08 -10.58; Si 1.90 -2.24 -12.84; Ni 1.88 2.18 12.96; Si -3.81 1.11 -12.84; Ni -0.03 -1.19 -13.41; Si 3.77 1.08 -12.97; Si -3.83 3.28 12.57; Si 7.58 -1.08 -11.19; Ni -1.96 2.16 13.24; Si -5.53 0.04 12.61; Ni 3.82 -1.14 13.24; Si 5.81 0.11 12.58; Ni -3.76 -1.09 -13.41; Si 5.66 -2.22 -12.84; Ni -5.73 2.22 13.24; Si -7.62 1.06 -12.97; Ni 7.54 -1.08 -13.41"}, "run_times": ["relaxations with the learned potential PET-MAD, which propose the guest's sites, 2 runs (96 to 189 atoms): 67 to 303 s each on 16 vCPUs (Intel Xeon).", "r²SCAN relaxation, 7 runs (96 to 189 atoms): 94 to 1,119 s each on 8 vCPUs (AMD EPYC, Intel Xeon).", "r²SCAN single point, with a search for lower electronic states, in the DFT code, 2 runs (96 atoms): 442 to 1,199 s each on 8 vCPUs (AMD EPYC, Intel Xeon).", "PBEsol stresses of the perfect crystal, for its lattice, in the DFT code (3 atoms): 6 s on 16 vCPUs (AMD EPYC).", "PBEsol single point, with a search for lower electronic states, in the DFT code, 2 runs (96 atoms): 180 to 231 s each on 8 vCPUs (AMD EPYC).", "RPBE stresses of the perfect crystal, for its lattice, in the DFT code (3 atoms): 6 s on 16 vCPUs (AMD EPYC).", "RPBE single point, with a search for lower electronic states, in the DFT code, 2 runs (96 atoms): 273 to 277 s each on 8 vCPUs (AMD EPYC).", "r²SCAN single point, with a search for lower electronic states, in the DFT code, 4 runs (189 atoms): 1,191 to 1,653 s each on 16 vCPUs (AMD EPYC).", "PBEsol single point, with a search for lower electronic states, in the DFT code, 2 runs (189 atoms): 946 to 1,171 s each on 16 vCPUs (AMD EPYC, Intel Xeon 6975P-C).", "RPBE single point, with a search for lower electronic states, in the DFT code, 2 runs (189 atoms): 650 to 901 s each on 16 vCPUs (AMD EPYC, Intel Xeon)."]}